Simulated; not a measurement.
{"formula": "NiSb2F8", "space_group": "C2/c", "property": "electric field gradients and quadrupole couplings", "method": {"name": "r²SCAN+U (U = 2.4 eV on Ni)", "program": "our DFT code", "known_error": "In our tests on 74 crystals, none a known magnet or with a U, 83 quadrupole couplings lay typically 10% from the measured ones, but small ones can be far off, and in four salts with nearly degenerate d orbitals Fe's Mössbauer splittings were mostly 1.6 to 3 times too large."}, "notes": ["The gradients are for atoms at rest. Vzz is the tensor's principal value of largest size. A coupling is the size of eQVzz/h, for the isotope's tabulated quadrupole moment Q (Stone, IAEA, INDC(NDS)-0833, 2021). A site's number counts its element's sites in the structure's order.", "Spin–orbit coupling is left out, which can move the gradients at and beside Sb. In our tests it moved some heavy elements' by next to nothing, and Bi's in Bi₂Se₃ by over half.", "The gradient at Ni is less sure than the known error says. In our repeats of gradients over 0.3 × 10²¹ V/m² that passed our other checks, our DFT code's and VASP's sizes differed by over a quarter at 17 of 48 sites of Ni and 12 of 44 of Ir, against 4% of all others.", "The gradients are those of the magnetic state, whose order, uneven filling of the orbitals or slight distortion can give a site a gradient or an asymmetry that the structure's symmetry forbids. Where it makes a site's atoms differ, the largest is given. An NQR line leaves out the hyperfine field of that order, which would split it.", "The remaining notes are on the crystal's structure and ground state.", "In our tests on five chlorides and bromides, the gap in r²SCAN with a U was up to 1.5 eV too narrow. We have tested no fluoride, whose gap may be several eV too narrow.", "r²SCAN+U can choose the wrong magnetic order, or give one to a crystal that really has none."], "structure": {"cell": {"a": 11.448, "b": 8.098, "c": 9.569, "beta": 121.41}, "sites": [["Ni", "4e", 0, 0.1654, 0.25], ["Sb", "8f", 0.2243, 0.0486, 0.6448], ["F", "8f", 0.0856, 0.145, 0.1165], ["F", "8f", 0.1306, 0.3371, 0.3963], ["F", "8f", 0.1418, 0.0029, 0.9082], ["F", "8f", 0.1519, 0.3688, 0.7866]], "relaxed_in": "r²SCAN+U (U = 2.4 eV on Ni)", "starting_structure": "a calculated one from the Alexandria database"}, "values": {"sites": {"Ni": {"Vzz_1e21_V_per_m2": -1.92, "asymmetry": 0.11, "isotope": "61Ni", "quadrupole_coupling_size_MHz": 7.52, "highest_NQR_line_MHz": 3.77}, "Sb": {"Vzz_1e21_V_per_m2": -36.4, "asymmetry": 0.06, "Vzz_axis": "at 33° to its shortest bond (to F)", "isotope": "121Sb", "quadrupole_coupling_size_MHz": 478, "highest_NQR_line_MHz": 143}, "F1": {"Vzz_1e21_V_per_m2": 9.01, "asymmetry": 0.32}, "F2": {"Vzz_1e21_V_per_m2": 9.52, "asymmetry": 0.6}, "F3": {"Vzz_1e21_V_per_m2": 11.4, "asymmetry": 0.61}, "F4": {"Vzz_1e21_V_per_m2": 12.9, "asymmetry": 0.21}}}, "ground_state": {"method": "r²SCAN+U", "program": "our DFT code", "energy_above_hull_meV_per_atom": 62, "magnetic_order": "antiferromagnetic"}, "notes_on_the_results": {"notes": ["Among the atoms of Sb, Vzz lies along 2 different directions.", "By Löwdin's projections, Sb's p orbital along the axis of Vzz holds 0.64 electrons, and the two across it 0.41 each on average. These counts move charge from anions to cations, so they compare only between sites with like neighbours, and to about 0.03 electron. In our tests such counts followed large changes of a gradient, but not always those of about 10%."]}, "run_times": {"this_property": ["Our DFT code, r²SCAN+U single point with electric field gradients (22 atoms, 120 k-points, spin-polarised): 76 s on 16 vCPUs (AMD EPYC).", "Our DFT code, r²SCAN+U single point (22 atoms, 120 k-points, spin-polarised): 83 s on 16 vCPUs (AMD EPYC).", "Together these used 42 vCPU-minutes."]}}